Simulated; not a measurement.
{"formula": "KNa2BaFeTi3Si4O18", "space_group": "P1", "property": "magnetic ground state among collinear orders", "method": {"name": "r²SCAN+U (U = 2.5 eV on Fe and 1.4 eV on Ti)", "program": "dft", "known_error": "On oxides and halides with a U in our tests, it told rightly whether a magnet has a net moment or is an antiferromagnet in 158 of 184, missed measured ordered moments by 0.3 μB on average, and gave an order to 10 of 11 that really have none. Its competing phases and elements may have used any of our builds. Put on one zero, their energies agreed within 0.13 meV per atom in nine of ten, but about one magnetic run in fifty ended in another state."}, "notes": ["The moments are spins alone, and a site's is that within a sphere whose radius is about 0.4 of its atom's shortest bond.", "A label such as O1 counts that element's sites, in the structure's order.", "In our tests on oxides, the gap in r²SCAN with a U missed measured ones by 0.5 eV on average, and was about as often too wide as too narrow."], "caution": "Some of these results are doubtful; see the notes after them.", "structure": {"cell": {"a": 5.352, "b": 7.071, "c": 10.711, "alpha": 70.6, "beta": 83.88, "gamma": 90.02}, "sites": [["K", "1a", -0.0003, -0.0049, -0.0016], ["Na", "1a", 0.237, 0.979, 0.5645], ["Na", "1a", 0.7365, 0.7205, 0.5658], ["Ba", "1a", 0.4783, 0.4364, 0.1227], ["Fe", "1a", 0.239, 0.4443, 0.5624], ["Ti", "1a", 0.0373, 0.5643, 0.8478], ["Ti", "1a", 0.4411, 0.8537, 0.2778], ["Ti", "1a", 0.7364, 0.2226, 0.5646], ["Si", "1a", 0.5265, 0.2912, 0.845], ["Si", "1a", 0.5438, 0.864, 0.8374], ["Si", "1a", 0.9351, 0.1383, 0.2915], ["Si", "1a", 0.9475, 0.5797, 0.2834], ["O", "1a", 0.0142, 0.2194, 0.6552], ["O", "1a", 0.0844, 0.6242, 0.6771], ["O", "1a", 0.2011, 0.0692, 0.2388], ["O", "1a", 0.21, 0.7029, 0.2148], ["O", "1a", 0.2668, 0.3504, 0.914], ["O", "1a", 0.2841, 0.7315, 0.891], ["O", "1a", 0.396, 0.7414, 0.448], ["O", "1a", 0.4636, 0.3154, 0.4661], ["O", "1a", 0.5224, 0.0451, 0.9018], ["O", "1a", 0.5386, 0.376, 0.6831], ["O", "1a", 0.583, 0.9619, 0.6766], ["O", "1a", 0.698, 0.0724, 0.232], ["O", "1a", 0.7081, 0.7003, 0.2231], ["O", "1a", 0.7623, 0.3614, 0.9038], ["O", "1a", 0.7799, 0.734, 0.8957], ["O", "1a", 0.8926, 0.0747, 0.4513], ["O", "1a", 0.935, 0.5019, 0.4442], ["O", "1a", 0.9549, 0.3875, 0.2261]], "relaxed_in": "r²SCAN+U (U = 2.5 eV on Fe and 1.4 eV on Ti)", "starting_structure": "a calculated one from the Materials Project"}, "values": {"magnetic_order": "antiferromagnetic", "kind_of_order_is_decided_in_this_method": true, "net_moment_μB_per_formula_unit": 0.0, "site_moments_μB": {"Fe": [3.91, -3.91], "O1": [0.16, -0.16], "O2": [0.04, -0.04], "O7": [0.03, -0.03], "O8": [0.16, -0.16], "O10": [0.06, -0.06], "O17": [0.06, -0.06]}, "list_of_orders": [{"order": "the ground state's order (spins opposed in all of the Fe–Fe pairs at 5.35 Å, all at 7.07 Å and all at 10.70 Å)", "energy_meV_per_magnetic_atom": -2.4}, {"order": "spins opposed in all of the Fe–Fe pairs at 5.35 Å, all at 7.07 Å and none at 10.70 Å", "energy_meV_per_magnetic_atom": -2.4}, {"order": "spins opposed in all of the Fe–Fe pairs at 5.35 Å, none at 7.07 Å and none at 10.70 Å", "energy_meV_per_magnetic_atom": -2.4}, {"order": "spins opposed in all of the Fe–Fe pairs at 5.35 Å, none at 7.07 Å and all at 10.70 Å", "energy_meV_per_magnetic_atom": -2.4}, {"order": "parallel spins", "energy_meV_per_magnetic_atom": 0}]}, "ground_state": {"method": "r²SCAN+U", "program": "dft", "energy_above_hull_meV_per_atom": 9}, "notes_on_the_results": {"notes": ["By their coarse meshes of k-points, the list's energies can be several meV off.", "Spins are opposed in all of the Fe–Fe pairs at 5.35 Å and in all at 7.07 Å. The spins form alternating (1 −1 0) layers, 4.2 Å apart.", "This is the lowest state found from nine collinear starts. The list's distances and energies, per Fe, are from rougher runs with fewer k-points, on the structure relaxed from parallel spins. With the full k-points, and relaxed only where that promised a gain, this state lies 2.4 meV per Fe below parallel spins. Relaxing this order promised next to no gain, so its structure is the one to which the parallel start relaxed. The list leaves out further states, from 0.0 up."]}}